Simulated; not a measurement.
{"formula": "Sr2GeSi", "space_group": "Amm2", "property": "orbital make-up of the electronic states", "method": {"name": "r²SCAN, with Löwdin's projections of the states", "program": "our DFT code", "known_error": "In our tests on 61 crystals, our DFT code and VASP agreed within 0.05 eV on a centre and 1 point on a share nine times in ten, but another choice of orbitals often changes a share by 10 to 60% of itself, and typically moves a centre by 0.1 eV, or by 0.3 for an early metal's d and 0.7 for a metal's p."}, "notes": ["Our DFT code projects the states on free atoms' orbitals, made orthogonal by Löwdin's method, and our own script averages over energy, so counts and shares are approximate.", "A shell's centre is the mean energy of the middle 80% of its filled states, over all its element's atoms, and its marks are the means around their 10% and 90% points. Its count includes its share of the bonds, so a formally empty shell has one too.", "Energies are from the Fermi level, and states are counted down to −17 eV. A shell may have gaps between its marks, so its centre is a mean and needn't be a level. Weight in a distant band can pull a mark far out, and the centre too.", "Densities of states are of both spins, and are converged to about 5%, except beside narrow peaks and in dips. Those at the Fermi level are averaged over about 0.1 eV, so beside a steep edge they take in its tail.", "The rest of the states lies in shells that aren't named, such as most elements' outer s, or in no orbital, as between the atoms. Most metals' empty p shells aren't projected on, so their neighbours' counts and shares take in part of that weight.", "The empty d shell of Sr is projected on for the shares, and not for the counts.", "The d shell of Sr is wide enough to take in part of the neighbours' states, so its weight at the Fermi level can be too high."], "structure": {"cell": {"a": 4.119, "b": 4.829, "c": 11.35}, "sites": [["Sr", "2a", 0, 0, 0], ["Sr", "2b", 0.5, 0, 0.275], ["Ge", "2a", 0, 0, 0.7045], ["Si", "2b", 0.5, 0, 0.5704]], "relaxed_in": "r²SCAN", "starting_structure": "a calculated one from the Open Quantum Materials Database"}, "values": {"filled_shells": {"Ge 4s": {"electrons_per_atom": 1.6, "centre_eV": -8.63, "lower_mark_eV": -10.3, "upper_mark_eV": -4.9}, "Ge 4p": {"electrons_per_atom": 3.6, "centre_eV": -2.53, "lower_mark_eV": -5.7, "upper_mark_eV": -1.0}, "Si 3p": {"electrons_per_atom": 3.5, "centre_eV": -2.41, "lower_mark_eV": -5.7, "upper_mark_eV": -1.0}}, "states_at_the_fermi_level_per_eV_per_atom": 0.27, "mean_states_per_eV_per_atom_in_ranges_from_the_fermi_level": {"−1.5 to 0 eV": 0.33, "−0.3 to 0 eV": 0.24, "0 to 0.3 eV": 0.39, "0 to 1.5 eV": 0.58}, "shares_at_the_fermi_level_percent": {"Sr 4d": 59, "Ge 4p": 14, "Si 3p": 13, "Ge 4s": 2, "the rest": 13}, "states_at_the_fermi_level_per_eV_per_atom_of_its_element": {"Sr 4d": 0.31, "Ge 4s": 0.025, "Ge 4p": 0.14, "Si 3p": 0.14}}, "ground_state": {"method": "r²SCAN", "program": "our DFT code", "energy_above_hull_meV_per_atom": 6, "magnetic_order": "none"}, "notes_on_the_results": {"notes": ["Within 1.5 eV of the Fermi level the density of states, per eV and atom and averaged over about 0.1 eV, is highest (0.75) at +0.50 eV. Within 1.5 eV of the Fermi level it is lowest (0.18) at −0.45 eV."]}, "run_times": {"this_property": ["Our DFT code, r²SCAN single point with density of states, 2 runs (4 atoms, 576 k-points, 3,600-point k-mesh for the density of states): 19 to 20 s each on 16 vCPUs (AMD EPYC).", "Of these, the runs added for the analysis of the shells (methods run: r²SCAN) used 5.3 vCPU-minutes.", "Of these, the runs added for the analysis of the Fermi level (methods run: r²SCAN) used 5.1 vCPU-minutes.", "A calculation may also rest on runs that weren't added for it."]}}